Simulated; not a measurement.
{"formula": "LiSr4Mo3O12", "space_group": "Im-3m", "property": "effective masses", "method": {"name": "r²SCAN+U without spin–orbit coupling or phonons, as the bare bands' conductivity masses, averaged over each edge's carriers at 300 K", "program": "The DFT code and BoltzTraP2 26.3.1"}, "notes": ["The distance to the next band is the least at one k-point, among the states within 0.1 eV of the edge.", "A density-of-states mass is that of one band with both spins which would hold as many carriers.", "The moments are held in their order, which a real crystal may have lost at 300 K. Another order, even of nearly the same energy, can halve or double a heavy mass.", "The calculated cell is nearly 4 copies of a smaller one. That folds the bands, so the next band can be the same one, brought from another wavevector.", "These masses can depend strongly on the U, and with the same U two codes differed by a quarter in one of our tests. Real carriers in such a crystal may hop as small polarons, which are left out.", "The remaining notes are on the crystal's structure and ground state.", "The gap in r²SCAN+U may be too narrow, but a U on Mo or W can also open a gap in a crystal that is really a metal.", "r²SCAN+U can choose the wrong magnetic order, or give one to a crystal that really has none.", "A U can give moments to a compound with one d electron that really has none, as it does the metal SrVO₃, and VO₂, whose ions really pair."], "caution": "Some of these results are doubtful; see the notes after them.", "values": {"electron_mass_mₑ": 0.91, "electron_density_of_states_mass_mₑ": 1.5, "effective_density_of_conduction_states_at_300_K_per_cm3": 4.6e+19, "distance_to_the_next_conduction_band_of_its_spin_eV": 0.0, "distance_to_the_conduction_bottom_of_the_other_spin_eV": 0.22, "hole_mass_mₑ": 4.3, "hole_density_of_states_mass_mₑ": 6.5, "effective_density_of_valence_states_at_300_K_per_cm3": 4.2e+20, "distance_to_the_next_valence_band_of_its_spin_eV": 0.0, "distance_to_the_valence_top_of_the_other_spin_eV": 1.46}, "structure": {"cell": {"a": 7.969}, "sites": [["Li", "2a", 0, 0, 0], ["Sr", "8c", 0.25, 0.25, 0.25], ["Mo", "6b", 0, 0.5, 0.5], ["O", "12d", 0.25, 0, 0.5], ["O", "12e", 0.2651, 0, 0]], "relaxed_in": "r²SCAN+U (U = 2.7 eV on Mo)", "starting_structure": "a calculated one from the Alexandria database"}, "ground_state": {"method": "r²SCAN+U", "program": "dft", "energy_above_hull_meV_per_atom": 11, "magnetic_order": "ferromagnetic"}, "notes_on_the_results": {"notes": ["Three bands of one spin meet at the conduction bottom, to within 5 meV."], "on_the_method": {"known_error": "We have no test on magnets or on bands as narrow as its holes', whose masses depend strongly on the functional and the U, and whose real carriers often hop as small polarons."}}, "run_times": {"this_property": ["r²SCAN+U single point with band energies, 6 runs (20 atoms, 256 k-points, spin-polarised): from 15 s (bands at 16 k-points) to 76 s (bands at 320 k-points) on 16 vCPUs, summing to 3.3 min.", "BoltzTraP2, band interpolation and Boltzmann transport (20 atoms, 12 bands, 314 irreducible k-points): 10 s on 4 vCPUs (Intel Xeon).", "Together these used 54 vCPU-minutes."]}}